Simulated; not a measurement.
{"formula": "LaAg6F12", "space_group": "R-3", "property": "magnetic ground state among collinear orders", "method": {"name": "r²SCAN", "program": "dft", "known_error": "On insulators without a U in our tests, it told rightly whether a magnet has a net moment or is an antiferromagnet in 124 of 135, missed measured ordered moments by 0.4 μB on average, and gave an order to 9 of 22 that really have none. Its competing phases and elements may have used any of our builds. Put on one zero, their energies agreed within 0.13 meV per atom in nine of ten, but about one magnetic run in fifty ended in another state."}, "notes": ["The moments are spins alone, and a site's is that within a sphere whose radius is about 0.4 of its atom's shortest bond.", "A label such as F1 counts that element's sites, in the structure's order."], "caution": "Some of these results are doubtful; see the notes after them.", "structure": {"cell": {"a": 10.339, "c": 9.754}, "sites": [["Ag", "18f", 0.0207, 0.2468, 0.6413], ["La", "3a", 0, 0, 0], ["F", "18f", 0.002, 0.2083, 0.3819], ["F", "18f", -0.0008, 0.8123, 0.1311]], "relaxed_in": "r²SCAN", "starting_structure": "a calculated one from the Alexandria database"}, "values": {"magnetic_order": "ferromagnetic", "kind_of_order_is_decided_in_this_method": true, "net_moment_μB_per_formula_unit": 3.0, "magnetisation_T": 0.12, "site_moments_μB": {"Ag": 0.32, "F1": 0.13, "F2": 0.04}, "list_of_orders": [{"order": "parallel spins", "energy_meV_per_magnetic_atom": 0}, {"order": "spins opposed in none of the Ag–Ag pairs at 3.40 Å, all at 3.69 Å, none at 4.25 Å and all at 4.58 Å", "energy_meV_per_magnetic_atom": 2.7}, {"order": "spins opposed in 1/3 of the Ag–Ag pairs at 3.40 Å, 1/6 at 3.69 Å, 1/3 at 4.25 Å and 1/6 at 4.58 Å", "energy_meV_per_magnetic_atom": 13.7}, {"order": "spins opposed in 2/3 of the Ag–Ag pairs at 3.40 Å, half at 3.69 Å, 2/3 at 4.25 Å and 2/3 at 4.58 Å", "energy_meV_per_magnetic_atom": 15.2}, {"order": "spins opposed in all of the Ag–Ag pairs at 3.40 Å, half at 3.69 Å, 2/3 at 4.25 Å and none at 4.58 Å", "energy_meV_per_magnetic_atom": 22}]}, "ground_state": {"method": "r²SCAN", "program": "dft", "energy_above_hull_meV_per_atom": 79}, "notes_on_the_results": {"notes": ["By their coarse meshes of k-points, the list's energies can be several meV off.", "This is the lowest state found from 15 collinear starts. The list's distances and energies, per Ag, are from rougher runs with fewer k-points, on the structure relaxed from parallel spins. With the full k-points, and relaxed only where that promised a gain, the best other state lies 2.7 meV per Ag higher. The list leaves out further states, from +20 up.", "Without a U, the gap in r²SCAN of a compound with moments on an open d shell can be several times too narrow."]}}